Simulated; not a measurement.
{"formula": "Rb2TlIrCl6", "space_group": "Pmmn", "property": "Bader charges", "method": {"name": "r²SCAN+rVV10, with Bader's analysis of the density", "program": "our DFT code", "known_error": "In our tests on over 100 crystals, our DFT code's and VASP's mean charges of an element differed by 0.01 e in the median, and by about 0.3 e at most, in perchlorates, where our DFT code's match a calculation with all the electrons."}, "notes": ["A Bader charge is not an oxidation state: in a salt it's usually smaller, and in an alloy it also counts how the atoms share the space.", "Our own script averages the atoms' charges, and gives any maximum of the density on a bond between two like atoms of a non-metal or metalloid to those atoms.", "The values leave out spin–orbit coupling.", "The remaining notes are on the crystal's structure and ground state.", "In our tests on compounds of Rh, Ir, Pd, Pt or Au with oxygen or a halogen, the gap in r²SCAN+rVV10 was typically 30 to 50% narrower than HSE06's, which may itself be too wide.", "With spin–orbit coupling a gap in r²SCAN+rVV10 is usually too narrow, so it needn't be nearer the real one than the gap without."], "values": {"mean_charges_e": {"Rb": 0.89, "Tl": 0.79, "Ir": 1.03, "Cl": -0.6}, "mean_basin_volumes_Å3": {"Rb": 30.8, "Tl": 27.7, "Ir": 14.8, "Cl": 31.1}}, "structure": {"origin_choice": 2, "cell": {"a": 7.2, "b": 10.495, "c": 7.765}, "sites": [["Rb", "4e", 0.25, 0.0147, 0.2198], ["Tl", "2a", 0.25, 0.25, 0.7153], ["Ir", "2b", 0.25, 0.75, 0.7798], ["Cl", "4e", 0.25, 0.5262, 0.781], ["Cl", "4f", 0.5196, 0.25, 0.4342], ["Cl", "4f", 0.5199, 0.25, 0.0049]], "relaxed_in": "r²SCAN+rVV10", "starting_structure": "a calculated one from the Alexandria database"}, "ground_state": {"method": "r²SCAN+rVV10", "program": "our DFT code", "energy_above_hull_meV_per_atom": 37, "magnetic_order": "none"}, "run_times": {"this_property": ["Our DFT code, r²SCAN+rVV10 single point with Bader charges (20 atoms, 72 k-points): 8 s on 16 vCPUs (AMD EPYC)."]}}